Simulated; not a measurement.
{"formula": "CsKBeBr4", "space_group": "P2_1/m", "property": "orbital make-up of the electronic states", "method": {"name": "r²SCAN+rVV10, with Löwdin's projections of the states", "program": "our DFT code", "known_error": "In our tests on 61 crystals, our DFT code and VASP agreed within 0.05 eV on a centre and 1 point on a share nine times in ten, but another choice of orbitals often changes a share by 10 to 60% of itself, and typically moves a centre by 0.1 eV, or by 0.3 for an early metal's d and 0.7 for a metal's p."}, "notes": ["Our DFT code projects the states on free atoms' orbitals, made orthogonal by Löwdin's method, and our own script averages over energy, so counts and shares are approximate.", "A shell's centre is the mean energy of the middle 80% of its filled states, over all its element's atoms, and its marks are the means around their 10% and 90% points. Its count includes its share of the bonds, so a formally empty shell has one too.", "Energies are from the valence-band top, and states are counted down to −17 eV. A shell may have gaps between its marks, so its centre is a mean and needn't be a level. Weight in a distant band can pull a mark far out, and the centre too.", "The shares of the highest filled and the lowest empty state are means over any states that are degenerate with them. Those within 0.3 eV can differ, since a flatter band nearby can outweigh that state.", "The empty d shell of Cs isn't projected on, so the other atoms' shares take in part of that weight.", "These states are calculated without spin–orbit coupling, which would split Br 4p and Cs 5p.", "The remaining notes are on the crystal's structure and ground state.", "The gap of a halide in r²SCAN+rVV10 is typically 25 to 35% too narrow, by our tests."], "caution": "Some of these results are doubtful; see the notes after them.", "values": {"filled_shells": {"Cs 5p": {"electrons_per_atom": 6.0, "centre_eV": -6.54, "lower_mark_eV": -6.6, "upper_mark_eV": -6.4}, "K 3p": {"electrons_per_atom": 6.0, "centre_eV": -11.84, "lower_mark_eV": -11.9, "upper_mark_eV": -11.8}, "Br 4p": {"electrons_per_atom": 5.5, "centre_eV": -1.17, "lower_mark_eV": -2.8, "upper_mark_eV": -0.3}}, "shares_within_0.3_eV_of_the_valence_band_top_percent": {"Br 4p": 99, "the rest": 1}, "shares_within_0.3_eV_of_the_conduction_band_bottom_percent": {"Br 4p": 2, "the rest": 98}, "shares_of_the_highest_filled_state_percent": {"Br 4p": 99, "the rest": 1}, "shares_of_the_lowest_empty_state_percent": {"the rest": 100}}, "structure": {"cell": {"a": 6.553, "b": 7.272, "c": 9.724, "beta": 106.2}, "sites": [["Cs", "2e", 0.2444, 0.25, 0.3982], ["K", "2e", 0.6697, 0.25, 0.9707], ["Be", "2e", 0.1282, 0.25, 0.7848], ["Br", "2e", 0.1789, 0.25, 0.02], ["Br", "2e", 0.7928, 0.25, 0.6667], ["Br", "4f", 0.2817, 0.0027, 0.7323]], "relaxed_in": "r²SCAN+rVV10", "starting_structure": "a calculated one from the Alexandria database"}, "ground_state": {"method": "r²SCAN+rVV10", "program": "our DFT code", "energy_above_hull_meV_per_atom": 0, "magnetic_order": "none"}, "notes_on_the_results": {"notes": ["The highest energy at which Cs 5p holds most of the states is −6.41 eV, and the next band begins 2.60 eV above that. The highest energy at which K 3p holds most of the states is −11.76 eV, and the next band begins 5.10 eV above that.", "The rest of the states lies in shells that aren't named, such as most elements' outer s, or in no orbital, as between the atoms. At the conduction-band bottom it is so large that the named shells are a poor description. Most metals' empty p shells aren't projected on, so their neighbours' counts and shares take in part of that weight."]}, "run_times": {"this_property": ["Our DFT code, r²SCAN+rVV10 single point with density of states (14 atoms, 48 k-points, 432-point k-mesh for the density of states): 29 s on 16 vCPUs (AMD EPYC)."]}}